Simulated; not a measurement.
{"formula": "Sr3Ge4Si2", "space_group": "C2/m", "property": "relaxed structure and formation energy", "method": {"name": "r²SCAN", "program": "dft", "known_error": "On alloys and other crystals with few anions or none in our tests, it missed measured formation enthalpies by 0.05 eV per atom and volumes by 1.5% on average. Its competing phases and elements may have used any of our builds. Put on one zero, their energies agreed within 0.13 meV per atom in nine of ten, but about one magnetic run in fifty ended in another state."}, "notes": ["DFT took every step of the relaxation. No distortion of lower symmetry was looked for, except any that an order of spins or orbitals brings, so the crystal may be unstable against one.", "The hull is built from a list of measured and predicted phases of these elements, in the same method. Most of those were relaxed by a learned potential and then loosely by DFT, which in a few left the potential's cell as it was.", "The states at the Fermi level are averaged over about 0.1 eV.", "A label such as Sr1 counts that element's sites, in the structure's order.", "The formation energy is relative to fcc Sr (ferromagnetic in r²SCAN, unlike the real metal; the moments lower that metal by about 8 meV per Sr atom), diamond Ge and diamond Si.", "Our list of phases has no other structure of this formula, so none was compared."], "caution": "Some of these results are doubtful; see the notes after them.", "structure": {"cell": {"a": 12.266, "b": 4.012, "c": 9.403, "beta": 102.5}, "sites": [["Sr", "2a", 0, 0, 0], ["Sr", "4i", 0.3438, 0, 0.3392], ["Ge", "4i", 0.0648, 0, 0.3743], ["Ge", "4i", 0.2754, 0, 0.9355], ["Si", "4i", 0.3753, 0, 0.7327]], "relaxed_in": "r²SCAN", "before_relaxation": {"source": "a calculated one from the Alexandria database", "space_group": "C2/m", "cell": {"a": 12.181, "b": 4.119, "c": 9.297, "beta": 102}, "sites": [["Sr", "2a", 0, 0, 0], ["Sr", "4i", 0.3364, 0, 0.3355], ["Ge", "4i", 0.0593, 0, 0.3843], ["Ge", "4i", 0.28, 0, 0.9376], ["Si", "4i", 0.3839, 0, 0.7291]]}}, "values": {"formation_energy_eV_per_atom": -0.442, "energy_above_hull_meV_per_atom": 80, "cohesive_energy_eV_per_atom": 3.8, "band_gap_eV": 0.0, "states_at_fermi_level_per_eV_per_atom": 0.33, "unenhanced_sommerfeld_coefficient_mJ_per_K2_per_mol_of_atoms": 0.79, "density_g_per_cm3": 4.48, "volume_Å3_per_atom": 25.1, "magnetic_order": "none", "dimensions_of_bonding": 3, "is_polar": false, "nearest_neighbours_Å": {"Ge–Si": 2.43, "Sr–Si": 3.3}, "neighbours": {"Sr1": "4 Si at 3.32 Å, 8 Ge (4 at 3.36, 2 at 3.44 and 2 at 3.56 Å) and 2 Sr at 4.01 Å", "Sr2": "4 Si (2 at 3.30, 1 at 3.64 and 1 at 3.65 Å) and 8 Ge at 3.33 to 3.71 Å", "Ge1": "2 Si at 2.43 Å (111° apart), 1 Ge at 3.12 Å and 6 Sr at 3.33 to 3.51 Å", "Ge2": "1 Si at 2.48 Å, 2 Ge at 2.49 Å and 6 Sr at 3.35 to 3.71 Å", "Si": "3 Ge (2 at 2.43 and 1 at 2.48 Å) and 6 Sr at 3.30 to 3.65 Å"}, "lowest_mixture_of_other_formulas": [{"formula": "SrGe2", "space_group": "P-3m1", "share_of_atoms": 0.667, "formation_energy_eV_per_atom": -0.572, "structure_is_from": "the Materials Project"}, {"formula": "SrSi2", "space_group": "P4_132", "share_of_atoms": 0.333, "formation_energy_eV_per_atom": -0.424, "structure_is_from": "the Materials Project"}], "energy_above_that_mixture_meV_per_atom": 80, "lower_form_from_a_second_start": {"space_group": "C2/m", "cell": {"a": 12.659, "b": 3.978, "c": 9.245, "beta": 99.79}, "sites": [["Sr", "2a", 0, 0, 0], ["Sr", "4i", 0.3577, 0, 0.3527], ["Ge", "4i", 0.0766, 0, 0.3493], ["Ge", "4i", 0.3064, 0, 0.9871], ["Si", "4i", 0.3416, 0, 0.7329]]}}, "notes_on_the_results": {"notes": ["Started from a learned potential's guess instead, DFT relaxes the crystal into another form, with space group C2/m and 25.49 Å³ per atom, which is 22 meV per atom lower, and which the energy above the hull doesn't count.", "Neighbours in that form: Sr1 has 6 Ge (4 at 3.14 and 2 at 3.21 Å) and 4 Si at 3.52 Å. Sr2 has 3 Si (2 at 3.20 and 1 at 3.55 Å), 6 Ge at 3.33 to 3.55 Å and 2 Sr at 3.98 Å [2 more Ge at 3.99 Å]. Ge1 has 2 Si at 2.42 Å (110° apart) and 6 Sr at 3.21 to 3.55 Å. Ge2 has 1 Si at 2.47 Å, 2 Ge at 2.48 Å and 3 Sr (2 at 3.14 and 1 at 3.33 Å) [3 more Sr at 3.90 to 3.99 Å]. Si has 3 Ge (2 at 2.42 and 1 at 2.47 Å) and 5 Sr (2 at 3.20, 2 at 3.52 and 1 at 3.55 Å) [1 more Sr at 4.02 Å]. The shortest Si–Si distance is 3.98 Å.", "The other values and the later notes are of the crystal, and not of that form.", "No moments survive from a start with parallel spins."]}, "run_times": {"relaxation_and_ground_state": ["The learned potential PET-MAD, first guess at the structure, which DFT may not use (9 atoms): 14 s on 4 vCPUs (AMD EPYC).", "r²SCAN single point, 4 runs (9 atoms): from 9 s (144 k-points, light settings) to 12 s (162 k-points, light settings) on 4 vCPUs (AMD EPYC), summing to 45 s.", "r²SCAN single point, 4 runs (9 atoms): from 7 s (162 k-points, spin-polarised, light settings) to 12 s (480 k-points) on 16 vCPUs, summing to 39 s.", "r²SCAN relaxation, 3 runs (9 atoms): from 9 s (81 k-points, 5 steps) to 14 s (180 k-points, 7 steps) on 16 vCPUs (AMD EPYC), summing to 35 s.", "r²SCAN single point with band energies (9 atoms, 200 k-points, bands at 283 k-points): 11 s on 16 vCPUs (AMD EPYC).", "Together these used 27 vCPU-minutes."]}}